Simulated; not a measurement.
{"formula": "AgBiMo2O8", "space_group": "I-4", "property": "thermal expansion", "method": {"name": "the quasi-harmonic approximation to first order (Grüneisen's relation), by finite displacements in r²SCAN", "program": "The DFT code for the forces and stresses, with our own scripts for the phonons and their sums", "known_error": "In our test of r²SCAN on 31 insulators without moments, mostly simple and all bonded in three dimensions, which left out unsettled results, the mean coefficient near 300 K was typically 9% from the measured one, and nine in ten were within 20%."}, "notes": ["Wavevectors q are in the reciprocal axes of the conventional cell.", "The vibrations are calculated without spin–orbit coupling, which can shift them with such heavy atoms.", "The remaining notes are on the crystal's structure and ground state.", "r²SCAN puts Cu's and Ag's filled d levels too high, so such a compound's gap is typically 0.8 to 1.5 eV too narrow, and can close.", "With spin–orbit coupling a gap in r²SCAN is usually too narrow, so it needn't be nearer the real one than the gap without."], "caution": "Some of these results are doubtful; see the notes after them.", "values": {"mean_linear_expansion_at_300_K_1e-6_per_K": null}, "structure": {"cell": {"a": 5.286, "c": 11.486}, "sites": [["Ag", "2a", 0, 0, 0], ["Bi", "2c", 0, 0.5, 0.25], ["Mo", "2b", 0, 0, 0.5], ["Mo", "2d", 0, 0.5, 0.75], ["O", "8g", 0.1443, 0.238, 0.4126], ["O", "8g", 0.1559, 0.7398, 0.8319]], "relaxed_in": "r²SCAN", "starting_structure": "a calculated one from the Open Quantum Materials Database"}, "ground_state": {"method": "r²SCAN", "program": "dft", "energy_above_hull_meV_per_atom": 0, "magnetic_order": "none"}, "notes_on_the_results": {"notes": ["The expansion isn't settled, since at the wavevectors that were sampled some modes change so steeply with strain that by 300 K the terms which this first-order theory leaves out are large. The mode most at fault lies at 37 cm⁻¹, with 65% of its kinetic energy on Bi, and has a Grüneisen parameter of 25.1. Taken at face value it gives a mean linear coefficient of 20.7 × 10⁻⁶/K. The numbers that follow may be far off, and aren't counted as results. The phonons are frozen waves at 4 special wavevectors, in supercells of up to 48 atoms, with the crystal pulled and pushed by up to 0.8%. As a check, a set that samples the zone more coarsely (2 special wavevectors, in supercells of up to 48 atoms) gives a mean coefficient of 19.2 × 10⁻⁶/K and a mean Grüneisen parameter of 2.09, both at 300 K. Along an axis the two sets' coefficients differ by up to 2.0 × 10⁻⁶/K. Both sets were chosen by the learned potentials PET-OMAD and PET-MAD, which give 15.0 and 23.5 × 10⁻⁶/K for the mean coefficient at 300 K, on structures that the potentials relaxed and DFT didn't.", "At 300 K the mean linear coefficient is 20.7 × 10⁻⁶/K: 18.2 across c and 25.6 along c. The mean coefficient is 16.8 at 100 K, 19.7 at 200 K, 21.2 at 400 K, 21.4 at 500 K and 21.7 at 700 K. By 1000 K its length along an axis has changed by over 1.7%, beyond which this first-order theory isn't trusted. At face value, and if the crystal stays solid, it gives 21.8 at 1000 K, 21.9 at 1300 K and an average of 21.5 from 300 to 1000 K, which isn't counted as a result. The modes and the stiffness are kept as at 0 K, so above 300 K a real crystal's coefficient usually rises further than these do.", "At 300 K the coefficient is the mean Grüneisen parameter, 2.25, times the heat capacity, 2.40 J/(K cm³), over three times the bulk modulus, 87.0 GPa by Reuss's bound, all at the volume that zero-point motion gives at 0 K. The first two multiply to the thermal pressure coefficient, by which the pressure rises at fixed volume: 5.41 MPa/K. The full quasi-harmonic approximation, which lets the crystal soften as it swells, gives 47.5 × 10⁻⁶/K, which differs by over 15%, and so isn't counted as a result. In our test on alkali halides it was 30 to 60% above measurement in PBEsol, and 10 to 25% in r²SCAN, while the first-order value was within 10% in both. Here the full approximation takes each frequency as a straight line in the strain. In our test on seven cubic crystals, a fifth to a third of its rise over the first-order value came from that simplification.", "The lowest third of the modes, at 88 cm⁻¹ on average and with 29% of their kinetic energy on Mo, have a Grüneisen parameter of 4.27, and add 16.5 × 10⁻⁶/K to the mean coefficient. For the middle third (254 cm⁻¹, 90% on O) those are 0.93 and 3.2, and for the highest (658 cm⁻¹, 87% on O) 0.53 and 1.0. In the coarser set of wavevectors the parameters differ from these by up to 0.41, and the frequencies by up to 1%. No mode at these wavevectors has a negative Grüneisen parameter.", "If the cell were held, the thermal pressure would grow by 5.48 across c and 5.32 along c, in MPa/K. The compliances that turn that into strain, at the volume of 0 K, are S₁₁ + S₁₂ = 6.70, S₁₃ = −3.48 and S₃₃ = 12.0 per TPa.", "Zero-point motion changes the static crystal's volume by +0.63%, and warming to 300 K by a further +1.49%, which makes 13.66 Å³ per atom. That takes the bulk modulus from the static crystal's 89.4 GPa to 81.6. The heat capacity at 300 K is 19.5 J/(K·mol of atoms) at constant volume, and 20.3 at constant pressure.", "The calculated modes' frequencies follow, in cm⁻¹ at the volume of 0 K, with each one's Grüneisen parameter under an even pressure in brackets. At q = (1/4, 0, 1/4), which stands for 25.0% of the zone: 32 (5.36), 36 (7.24), 55 (13), 62 (8.37), 71 (2.98), 78 (3.65), 83 (1.07), 92 (3.44), 110 (3.07), 127 (1.80), 132 (1.94), 142 (1.18), 150 (0.95), 156 (1.04), 191 (1.12), 211 (0.62), 223 (1.08), 243 (1.08), 256 (0.84), 289 (0.67), 296 (0.70), 317 (0.89), 340 (0.65), 360 (0.76), 371 (0.96), 386 (0.67), 392 (0.77), 403 (0.99), 722 (0.25), 737 (0.30), 748 (0.34), 759 (0.31), 783 (0.26), 862 (0.10), 867 (0.18), 877 (0.21). At q = (1/4, 0, 3/4), which stands for 25.0% of the zone: 44 (12), 52 (2.35), 61 (2.54), 70 (3.61), 80 (4.33), 87 (3.95), 89 (1.89), 96 (2.73), 102 (2.80), 112 (1.96), 119 (2.07), 129 (1.60), 152 (1.61), 163 (1.07), 186 (0.69), 199 (0.52), 214 (1.09), 222 (1.37), 280 (0.57), 298 (0.97), 315 (0.53), 325 (0.93), 340 (0.97), 355 (0.84), 376 (0.84), 385 (0.72), 386 (0.74), 397 (0.89), 728 (0.28), 735 (0.31), 745 (0.29), 757 (0.31), 792 (0.24), 860 (0.15), 865 (0.19), 871 (0.20). At q = (1/2, 1/4, 1/4), which stands for 25.0% of the zone: 36 (25), 54 (4.79), 67 (1.83), 71 (3.15), 79 (2.24), 83 (2.24), 90 (2.81), 96 (2.96), 100 (3.54), 124 (2.76), 130 (2.41), 139 (1.65), 152 (1.55), 169 (0.56), 186 (0.58), 201 (1.63), 209 (1.25), 230 (0.94), 276 (0.73), 289 (0.73), 312 (0.81), 329 (0.92), 342 (0.94), 355 (0.77), 369 (0.74), 375 (0.72), 382 (0.72), 396 (0.76), 735 (0.27), 739 (0.27), 751 (0.30), 762 (0.26), 776 (0.29), 857 (0.19), 863 (0.15), 868 (0.19). At q = (1/4, 1/2, 1/4), which stands for 25.0% of the zone: 40 (20), 55 (9.34), 68 (1.88), 70 (2.46), 79 (2.60), 87 (2.92), 94 (1.99), 97 (2.17), 103 (2.30), 119 (2.68), 128 (2.25), 140 (2.14), 161 (1.62), 174 (0.73), 182 (1.06), 201 (0.56), 210 (1.20), 239 (1.49), 261 (0.74), 291 (0.70), 306 (0.81), 326 (0.80), 337 (0.93), 358 (0.71), 373 (0.71), 379 (0.87), 384 (0.71), 399 (0.77), 733 (0.26), 740 (0.27), 743 (0.27), 764 (0.27), 783 (0.32), 857 (0.17), 862 (0.18), 868 (0.18).", "In DFT the crystal has no imaginary mode at the wavevectors that were calculated for these numbers, near the volume that zero-point motion gives it. It is stable throughout the zone in the learned potentials PET-OMAD and PET-MAD, on structures that the potentials relaxed and DFT didn't. But in the learned potential PET-OMat, which relaxes the structure in place of DFT, the crystal has an imaginary mode of 39i cm⁻¹ at rest or under a slight strain. None of the distortions that DFT tried, which a separate search in learned potentials chose and which were frozen in with nothing relaxed, lowers its energy by as much as 0.3 meV per atom. If it has a very soft mode after all, so few wavevectors miss what that adds. Left out are defects, melting and other changes of phase, and any anharmonicity beyond the modes' shift with strain.", "A separate calculation of its harmonic spectrum, by frozen waves, found no imaginary mode at its own wavevectors."]}, "run_times": {"this_property": ["The learned potential PET-OMAD, relaxation, and quasi-harmonic phonons in supercells (12-atom unit cell): 99 s on 4 vCPUs (AMD EPYC).", "The learned potential PET-MAD, relaxation, and quasi-harmonic phonons in supercells (12-atom unit cell): 2.2 min on 4 vCPUs (AMD EPYC).", "The learned potential PET-OMat, relaxation, and quasi-harmonic phonons in supercells (12-atom unit cell): 92 s on 4 vCPUs (AMD EPYC).", "The learned potential PET-MAD, search for soft phonons and shears in small supercells, with nothing relaxed (12-atom unit cell, 4 irreducible q-points): 46 s on 4 vCPUs (AMD EPYC).", "The learned potential PET-OMat, search for soft phonons and shears in small supercells, with nothing relaxed (12-atom unit cell, 4 irreducible q-points): 35 s on 4 vCPUs (AMD EPYC).", "r²SCAN single point, 24 runs (12 atoms): from 8 s (144 k-points) to 13 s (245 k-points) on 4 vCPUs (AMD EPYC), summing to 3.7 min.", "r²SCAN single point, 801 runs: from 8 s (24 atoms, 128 k-points) to 3.9 min (48 atoms, 50 k-points) on 16 vCPUs, summing to 11 h.", "Together these used 172 vCPU-hours."]}}